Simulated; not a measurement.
{"step": "Si–F → bare Si + F in a nearby bond", "site": "a dangling bond on Si, backed by three Si (a model of the Pb1 centre)", "place": "1.0 Å into the Si from interface 2, Si(001) under Si₄O₅N₂", "stack": "Si₄O₅N₂ on Si(001)", "model": "The clean cell has 236 atoms and is 11.5 × 11.5 Å in the plane. It repeats 18 Å of Si and 11 Å of amorphous Si₄O₅N₂, with no vacuum. In the plane the Si has r²SCAN's lattice constant (a = 5.444 Å). The film is one small, fully bonded network of about 2.4 g/cm³, which stands in for the glass. The channel's atoms with one, two and three bonds to O or N number 4, 4 and 1 at interface 1, and 4, 5 and 3 at interface 2. The cell is one of 48 networks that were annealed by switching bonds under a model of springs, with six H atoms on chosen sorts of site. The learned potential PET-MAD relaxed the lowest, and r²SCAN chose among eight for a low energy, a clean gap, a small field in the channel and a usual density. The cell was aged until 47 anneals and pushes with PET-MAD proposed nothing that r²SCAN put 0.01 eV lower. r²SCAN then relaxed its atoms and its period. A real interface has many local structures, and this is only one.", "method": "Plane-wave PAW DFT in our DFT code, with waves that fade out about a cutoff of 510 eV and end at 561, the one k-point (¼, ¼, ¼) and 0.01 eV of Gaussian smearing. A model of springs sketched routes for this step, with its possible partners and the sides from which they meet. A learned potential followed those, and proposed 4 routes. The meta-GGA r²SCAN took a single point at each one's top, and relaxed the ends of the lowest 3, with all atoms free in a fixed lattice. It ran a climbing-image nudged elastic band of five inner images on 1 of them. The screened hybrid HSE06 then relaxed that route's ends and band again. The values in the double range-separated hybrid HISS are single points on HSE06's structures. The values in the GGA RPBE are single points on r²SCAN's structures. The periodic images of each stage's fitted dipole are removed by this study's own model of layered dielectrics. Every functional's start, top and end were solved with a search for lower electronic states. This is one step at one site of one model, and another mechanism can be lower. The energies have no vibrations, tunnelling or temperature.", "known_errors": "Against 10 measured activation energies of H₂'s reaction with dangling bonds and of the H's loss, with zero-point terms, HSE06 was 0.35 eV off on average (16% of their size). That missed our marks, but beat predicting no change between like cases. The others' mean misses were: HISS 0.36 eV (17%), r²SCAN 0.39 eV (18%). At the Si and Ge of a channel, its barriers counted from H₂ in the gas were on average 0.33 eV too low (21%), and its energies to free an H atom 0.48 eV too high (18%). Some of the measured barriers count from H₂ dissolved in the oxide, which could move that first error by 0.1 eV (6%) either way. Those are all in Si, SiGe, SiC or SiO₂, and no other material's, passivant's or step's energy was checked. In 162 cases drawn at random, a wider search from another seed found a top over 0.1 eV lower in r²SCAN for 11, by up to 1.05 eV (65% of its barrier). In 124 cases, VASP's r²SCAN barrier on the same structures differed by 0.01 eV on average (0.9%). A site alone was relaxed once from the clean stack's structure, with no search for lower forms. ", "notes": ["In HSE06 and r²SCAN F237 ends on Si1 alone, and not midway in a bond.", "In HSE06 and r²SCAN an atom over 5 Å away moves by over 0.4 Å between the ends, so the energies may include a change in the stack itself.", "In HSE06 and r²SCAN the end lies under 0.03 eV below the top, and so is hardly a minimum.", "In r²SCAN another route's end, with the products placed otherwise, lies 1.04 eV under this one's, so the barrier from there is that much higher.", "The two paths differ in whether Si1–Si13 changes, so some of the functionals' spread may come from that."], "conventions": "The reaction energy is the end's less the start's. Each is this route's own local minimum, with the reactants or the products side by side, and their lowest form can lie well under it. Atoms keep their numbers in the clean stack, but for added ones and the site's own H, which follow those, and z runs across the layers. Each near atom is given in one periodic image, so a bond may cross the cell's edge. An IAO charge is an atom's charge in our DFT code's intrinsic atomic orbitals.", "bonds_in_HSE06": {"broken": ["Si1–Si13", "Si2–F237"], "formed": ["Si1–F237"]}, "barrier_eV": {"HSE06": 2.43, "HISS": 2.63, "r²SCAN": 2.41, "RPBE": 2.2}, "reverse_barrier_eV": {"HSE06": 0.03, "HISS": 0.01, "r²SCAN": 0.03, "RPBE": 0.0}, "reaction_energy_eV": {"HSE06": 2.4, "HISS": 2.61, "r²SCAN": 2.38, "RPBE": 2.2}, "agreement_of_the_functionals": {"spread_of_the_barrier": "0.43 eV, or 18% of HSE06's barrier", "all_give_the_reaction_energy_one_sign": true}, "paths": {"HSE06": {"distance_along_it_angstrom": [0.0, 0.52, 1.15, 1.75, 2.37, 3.0, 3.34], "uncorrected_energy_eV": [0.0, 0.04, 0.24, 0.6, 1.4, 2.43, 2.41], "lengths_angstrom": {"Si1–Si13": [2.37, 2.37, 2.37, 2.37, 2.4, 2.63, 2.68], "Si1–F237": [4.53, 4.31, 3.8, 3.25, 2.57, 1.85, 1.72], "Si2–F237": [1.6, 1.6, 1.61, 1.63, 1.73, 2.31, 2.62], "Si11–F237": [3.41, 3.32, 3.12, 2.91, 2.69, 2.65, 2.67]}}, "r²SCAN": {"distance_along_it_angstrom": [0.0, 0.61, 1.22, 1.94, 2.5, 3.16, 3.49], "uncorrected_energy_eV": [0.0, 0.05, 0.24, 0.65, 1.35, 2.41, 2.39], "lengths_angstrom": {"Si1–F237": [4.59, 4.36, 3.88, 3.22, 2.61, 1.87, 1.74], "Si2–F237": [1.61, 1.61, 1.61, 1.63, 1.73, 2.33, 2.62], "Si11–F237": [3.43, 3.35, 3.15, 2.91, 2.71, 2.65, 2.67]}}}, "rates": {"about": "Estimates as (kT/h) exp(−barrier/kT), with any zero-point term above, and with no entropy or tunnelling. They are for atoms that already lie as at that end, so the supply of a reactant isn't in them. A barrier under 0.15 eV has none, nor has a path with no top between its ends, or an end that is held or that lies over a dip. The isotope ratio is from the harmonic partition functions of the modes above. An error of 0.1 eV is a factor of 18 at 125 °C, and of 6 at 400 °C.", "forward at 125 °C": {"log10_per_second": {"HSE06": -17.8, "HISS": -20.4, "r²SCAN": -17.6, "RPBE": -14.9}, "spread_in_decades": 5.5}, "forward at 400 °C": {"log10_per_second": {"HSE06": -5.0, "HISS": -6.5, "r²SCAN": -4.9, "RPBE": -3.3}, "spread_in_decades": 3.2}}, "electrons_in_HSE06": {"gap of Si, eV": 1.13, "start": {"iao_charges": {"F237": -0.53, "Si2": 0.54, "Si1": 1.0, "Si11": -0.13}}, "top": {"iao_charges": {"F237": -0.57, "Si2": 0.27, "Si1": 1.2, "Si11": -0.05}, "localised orbitals over the valence edge of Si": [{"eV": 1.26, "spin": "both", "filling": 0.0, "largest_shares": {"Si2": 0.32, "Si10": 0.06, "Si22": 0.06}}]}, "end": {"iao_charges": {"F237": -0.58, "Si2": 0.21, "Si1": 1.25, "Si11": -0.05}, "localised orbitals over the valence edge of Si": [{"eV": 1.13, "spin": "both", "filling": 0.0, "largest_shares": {"Si2": 0.35, "Si22": 0.06, "Si10": 0.06}}]}}, "ends_in_HSE06": {"start": [{"atom": "F237", "bonds_angstrom": {"Si2": 1.605}}, {"atom": "Si2", "bonds_angstrom": {"F237": 1.605, "Si10": 2.318, "Si11": 2.341, "Si3": 2.342}, "bond_angles_degrees": [99.3, 105.7, 105.9, 110.4, 116.0, 118.1]}, {"atom": "Si1", "bonds_angstrom": {"O225": 1.622, "N142": 1.726, "Si13": 2.373, "Si11": 2.434}, "bond_angles_degrees": [98.3, 100.5, 110.9, 115.1, 115.6, 117.1]}, {"atom": "Si11", "bonds_angstrom": {"Si2": 2.341, "Si23": 2.377, "Si20": 2.391, "Si1": 2.434}, "bond_angles_degrees": [92.2, 103.7, 106.0, 113.5, 117.4, 118.8]}], "end": [{"atom": "F237", "bonds_angstrom": {"Si1": 1.725}}, {"atom": "Si2", "bonds_angstrom": {"Si10": 2.265, "Si11": 2.311, "Si3": 2.366}, "bond_angles_degrees": [111.4, 116.4, 126.1]}, {"atom": "Si1", "bonds_angstrom": {"O225": 1.622, "F237": 1.725, "N142": 1.728, "Si11": 2.392}, "bond_angles_degrees": [79.2, 94.2, 99.3, 100.7, 125.7, 133.7]}, {"atom": "Si11", "bonds_angstrom": {"Si2": 2.311, "Si23": 2.337, "Si20": 2.339, "Si1": 2.392}, "bond_angles_degrees": [86.9, 101.5, 105.0, 114.2, 116.2, 125.5]}]}, "near_atoms_in_HSE06_angstrom": {"start": {"F237": [-0.61, 2.13, -0.19], "Si1": [-0.2, -2.27, 0.79], "Si2": [-0.08, 1.78, 1.28], "N142": [1.32, -2.31, -0.01], "O225": [-1.15, -2.47, -0.51], "Si11": [-0.61, -0.31, 2.18], "O228": [0.61, -0.86, -2.36], "N133": [-1.86, -0.07, -1.74], "Si159": [-0.53, 0.21, -2.81], "O121": [2.78, 0.19, 0.76], "Si3": [2.22, 1.71, 0.84], "O208": [-0.07, 1.74, -2.64], "Si181": [1.54, -2.02, -1.73], "Si168": [-2.26, -1.7, -1.39], "O233": [-3.04, 1.43, 0.3], "Si172": [-2.94, 1.2, -1.31], "O232": [2.49, 2.58, -0.48], "Si6": [2.78, -2.55, 0.96], "Si23": [1.25, -0.26, 3.65], "O214": [-2.54, 2.6, -2.03], "Si13": [-0.56, -4.01, 2.37], "O120": [3.23, 2.25, 1.99], "Si10": [-0.58, 3.61, 2.6], "Si20": [-2.56, -0.28, 3.58], "O195": [1.09, 4.03, -2.09], "Si22": [1.32, 3.74, 3.9]}, "top, those over 0.1 Å from the start": {"F237": [0.0, 0.0, 0.0], "Si1": [-0.16, -1.71, 0.68], "Si2": [0.03, 1.66, 1.61], "O225": [-1.24, -2.25, -0.41], "Si11": [-0.61, -0.33, 2.56], "O228": [0.6, -0.88, -2.48], "N133": [-1.94, -0.05, -1.88], "O208": [-0.05, 1.76, -2.46], "O233": [-2.95, 1.46, 0.26], "O232": [2.37, 2.57, -0.5], "Si23": [1.36, -0.32, 3.79], "Si13": [-0.54, -3.79, 2.26], "O120": [3.32, 2.28, 1.89], "Si10": [-0.66, 3.69, 2.46], "Si20": [-2.63, -0.29, 3.72], "Si22": [1.29, 3.65, 3.8]}, "end, those over 0.1 Å from the start": {"F237": [0.04, -0.11, -0.08], "Si1": [-0.14, -1.67, 0.61], "Si2": [0.04, 1.79, 1.74], "O225": [-1.24, -2.28, -0.41], "Si11": [-0.62, -0.29, 2.51], "O228": [0.61, -0.91, -2.51], "N133": [-1.93, -0.07, -1.88], "O208": [-0.04, 1.75, -2.46], "O233": [-2.95, 1.45, 0.26], "O232": [2.35, 2.57, -0.5], "Si23": [1.34, -0.31, 3.77], "Si13": [-0.54, -3.74, 2.27], "O120": [3.34, 2.28, 1.88], "Si10": [-0.67, 3.79, 2.53], "Si20": [-2.63, -0.28, 3.71], "Si22": [1.32, 3.66, 3.83]}}, "run_times": ["r²SCAN relaxation in our DFT code (236 atoms): 60 s on 16 vCPUs (AMD EPYC).", "r²SCAN single point with a search for lower states in our DFT code, 5 runs (236 atoms): 93 to 222 s each on 16 vCPUs (AMD EPYC, Intel Xeon).", "sketches of the reaction's routes from a model of springs: 5 s on 2 vCPUs (AMD EPYC).", "searches for saddles and their ends with a learned potential, and not DFT (236 atoms): 41 s on one shared H100.", "r²SCAN single point in our DFT code, 4 runs (236 atoms): 36 to 107 s each on 16 vCPUs (AMD EPYC, AMD EPYC 9755, Intel Xeon).", "r²SCAN relaxation of a reaction's end in our DFT code, 7 runs (236 atoms): 54 to 214 s each on 16 vCPUs (AMD EPYC, Intel Xeon).", "r²SCAN elastic band in our DFT code (236 atoms): 962 s on 16 vCPUs (Intel Xeon).", "HSE06 relaxation in our DFT code (236 atoms): 245 s on 16 vCPUs (AMD EPYC).", "HSE06 single point with a search for lower states in our DFT code, 2 runs (236 atoms): 27 to 29 s each on one H200.", "HSE06 relaxation of a reaction's end in our DFT code, 2 runs (236 atoms): 354 to 387 s each on 16 vCPUs (AMD EPYC 9755).", "HSE06 elastic band in our DFT code (236 atoms): 66 s on one H100.", "HSE06 single point with a search for lower states in our DFT code, 3 runs (236 atoms): 442 to 599 s each on 32 vCPUs (AMD EPYC).", "HSE06 relaxation of a reaction's end in our DFT code (236 atoms): 13 s on one H200.", "HISS single point with a search for lower states in our DFT code, 3 runs (236 atoms): 489 to 505 s each on 32 vCPUs (AMD EPYC).", "HISS single point with a search for lower states in our DFT code, 2 runs (236 atoms): 42 to 48 s each on one H200.", "RPBE single point with a search for lower states in our DFT code, 5 runs (236 atoms): 59 to 365 s each on 16 vCPUs (AMD EPYC, Intel Xeon)."]}